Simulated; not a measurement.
{"formula": "MnNiIr2", "space_group": "I-4m2", "property": "Bader charges", "method": {"name": "r²SCAN, with Bader's analysis of the density", "program": "our DFT code", "known_error": "In our tests on over 100 crystals, our DFT code's and VASP's mean charges of an element differed by 0.01 e in the median, and by about 0.3 e at most, in perchlorates, where our DFT code's match a calculation with all the electrons."}, "notes": ["A Bader charge is not an oxidation state: in a salt it's usually smaller, and in an alloy it also counts how the atoms share the space.", "Our own script averages the atoms' charges, and gives any maximum of the density on a bond between two like atoms of a non-metal or metalloid to those atoms.", "Electrons between the atoms, as in an electride, count as an atom's unless the density has a maximum there.", "The values leave out spin–orbit coupling.", "The remaining notes are on the crystal's structure and ground state.", "r²SCAN can give a metal moments that are too large, or that the real one lacks, and can choose the wrong order."], "values": {"mean_charges_e": {"Mn": 0.92, "Ni": 0.13, "Ir": -0.53}, "mean_basin_volumes_Å3": {"Mn": 9.2, "Ni": 10.3, "Ir": 16.3}}, "structure": {"cell": {"a": 3.697, "c": 7.645}, "sites": [["Mn", "2a", 0, 0, 0], ["Ni", "2c", 0, 0.5, 0.25], ["Ir", "2b", 0, 0, 0.5], ["Ir", "2d", 0, 0.5, 0.75]], "relaxed_in": "r²SCAN", "starting_structure": "a calculated one from the Alexandria database"}, "ground_state": {"method": "r²SCAN", "program": "our DFT code", "energy_above_hull_meV_per_atom": 59, "magnetic_order": "antiferromagnetic"}, "run_times": {"this_property": ["Our DFT code, r²SCAN single point with Bader charges (8 atoms, 968 k-points, spin-polarised): 4.3 min on 4 vCPUs (Intel Xeon)."]}}